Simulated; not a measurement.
{"formula": "AgGa2Se4", "space_group": "I-4", "property": "Bader charges", "method": {"name": "r²SCAN+rVV10, with Bader's analysis of the density", "program": "our DFT code", "known_error": "In our tests on over 100 crystals, our DFT code's and VASP's mean charges of an element differed by 0.01 e in the median, and by about 0.3 e at most, in perchlorates, where our DFT code's match a calculation with all the electrons."}, "notes": ["A Bader charge is not an oxidation state: in a salt it's usually smaller, and in an alloy it also counts how the atoms share the space.", "Our own script averages the atoms' charges, and gives any maximum of the density on a bond between two like atoms of a non-metal or metalloid to those atoms.", "Electrons between the atoms, as in an electride, count as an atom's unless the density has a maximum there."], "caution": "The crystal's structure or ground state is in some doubt; see the notes after the results.", "structure": {"cell": {"a": 5.826, "c": 10.254}, "sites": [["Ag", "2a", 0, 0, 0], ["Ga", "2b", 0, 0, 0.5], ["Ga", "2c", 0, 0.5, 0.25], ["Se", "8g", 0.2282, 0.2436, 0.637]], "relaxed_in": "r²SCAN+rVV10", "starting_structure": "a calculated one from the Alexandria database"}, "values": {"mean_charges_e": {"Ag": 0.36, "Ga": 1.05, "Se": -0.62}, "mean_basin_volumes_Å3": {"Ag": 22.0, "Ga": 14.5, "Se": 30.8}}, "ground_state": {"method": "r²SCAN+rVV10", "program": "our DFT code", "energy_above_hull_meV_per_atom": 84, "magnetic_order": "ferromagnetic", "kind_of_order_is_decided_in_this_method": false}, "notes_on_the_results": {"notes": ["The remaining notes are on the crystal's structure and ground state.", "The magnetic order is undecided, since no order with opposed spins was tried. DFT often gives a metal weak moments that the real one lacks, so this one's may not be real."]}, "run_times": {"this_property": ["Our DFT code, r²SCAN+rVV10 single point with Bader charges (7 atoms, 576 k-points, spin-polarised): 54 s on 16 vCPUs (Intel Xeon)."]}}